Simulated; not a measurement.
{"formula": "Mg2SiO4", "space_group": "Pnma", "property": "the elastic constants, and the bulk, shear and Young's moduli, in HSE06", "method": {"name": "small strains in HSE06, starting from the crystal as relaxed in HSE06", "program": "dft", "run_in": "HSE06", "as_run": ["The DFT code strained the relaxed crystal in HSE06. Its stresses are corrected for a coarse k-mesh by runs of r²SCAN."], "in_general": "The crystal is relaxed in HSE06, with D3 dispersion if its ground state is in HSE06+D3 or has layers, chains or molecules, and strained slightly along each independent direction, in its magnetic order. Each cell's atoms are relaxed on a coarse k-mesh, and r²SCAN's change of stress on a fine one corrects for that, except in magnetic, correlated or nearly gapless insulators. The moduli are Hill's means at 0 K. The DFT code relaxes the crystal and each strained cell's atoms, and gives the stresses. Our own scripts combine them and fit the constants."}, "notes": ["The DFT code strained the relaxed crystal in HSE06. Its stresses are corrected for a coarse k-mesh by runs of r²SCAN."], "structure": {"cell": {"a": 10.204, "b": 5.978, "c": 4.751}, "sites": [["Mg", "4a", 0, 0, 0], ["Mg", "4c", 0.223, 0.25, 0.4916], ["Si", "4c", 0.4063, 0.25, 0.9259], ["O", "4c", 0.0531, 0.25, 0.7218], ["O", "4c", 0.4084, 0.25, 0.2658], ["O", "8d", 0.1627, 0.533, 0.2769]], "relaxed_in": "HSE06", "starting_structure": "a measured one from the Crystallography Open Database"}, "values": {"bulk_modulus_in_HSE06_in_GPa": 130, "shear_modulus_in_HSE06_in_GPa": 81, "Young's_modulus_in_HSE06_in_GPa": 202}, "notes_on_the_results": {"notes": ["Elastic constants in GPa (atoms relaxed under strains of about 1%, x along a and y in the plane of a and b): C₁₁ = 202, C₁₂ = 72.8, C₁₃ = 67.4, C₂₂ = 237, C₂₃ = 69.7, C₃₃ = 329, C₄₄ = 81.4, C₅₅ = 80.4, C₆₆ = 66.5.", "A polycrystal, by Hill's mean: bulk modulus 130 GPa, shear modulus 81.3 GPa, Young's modulus 202 GPa, Poisson's ratio 0.24.", "Held at the hybrid's lattice and not its own, and with its atoms relaxed, r²SCAN gives a bulk modulus of 131 GPa and a shear modulus of 83.3 GPa."]}, "run_times": {"this_calculation": ["r²SCAN relaxation in a fixed cell for the elastic constants, 7 runs (28 atoms, 90 k-points): from 20 s (5 steps) to 28 s (6 steps) on 16 vCPUs (AMD EPYC), summing to 3.0 min.", "HSE06 relaxation in a fixed cell for the elastic constants, 6 runs (28 atoms, 18 k-points): from 72 s (3 steps) to 3.8 min (4 steps) on 16 vCPUs, summing to 14 min.", "r²SCAN single point for the elastic constants, 6 runs (28 atoms, 18 k-points): 8 to 12 s each on 4 vCPUs (Intel Xeon), summing to 63 s.", "r²SCAN single point for the elastic constants, 6 runs (28 atoms, 90 k-points): 6 to 33 s each on 16 vCPUs, summing to 83 s.", "Together these used 4.9 vCPU-hours."]}}